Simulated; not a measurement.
{"formula": "Mg3InGa", "space_group": "P2_1/m", "property": "electric field gradients and quadrupole couplings", "method": {"name": "r²SCAN", "program": "dft", "known_error": "In our tests on 74 crystals, 83 quadrupole couplings of various elements lay typically 10% from the measured ones, and within 25% four times in five, though small ones can be far off."}, "notes": ["The gradients are for atoms at rest. Vzz is the tensor's principal value of largest size. A coupling is the size of eQVzz/h, for the isotope's tabulated quadrupole moment Q (Stone, IAEA, INDC(NDS)-0833, 2021). A site's number counts its element's sites in the structure's order.", "Spin–orbit coupling is left out, which can move the gradients at and beside In. In our tests it moved some heavy elements' by next to nothing, and Bi's in Bi₂Se₃ by over half."], "caution": "Some of these results are doubtful; see the notes after them.", "values": {"sites": {"Mg1": {"Vzz_1e21_V_per_m2": -0.14, "asymmetry": 0.88, "isotope": "25Mg", "quadrupole_coupling_size_MHz": 0.684, "highest_NQR_line_MHz": 0.185}, "Mg2": {"Vzz_1e21_V_per_m2": -0.21, "asymmetry": 0.97, "isotope": "25Mg", "quadrupole_coupling_size_MHz": 0.995, "highest_NQR_line_MHz": 0.264}, "Mg3": {"Vzz_1e21_V_per_m2": -0.38, "asymmetry": 0.31, "isotope": "25Mg", "quadrupole_coupling_size_MHz": 1.84, "highest_NQR_line_MHz": 0.542}, "In": {"Vzz_1e21_V_per_m2": -2.82, "asymmetry": 0.32, "isotope": "115In", "quadrupole_coupling_size_MHz": 52.6, "highest_NQR_line_MHz": 8.69}, "Ga": {"Vzz_1e21_V_per_m2": -1.78, "asymmetry": 0.36, "Vzz_axis": "towards a neighbouring Mg", "isotope": "69Ga", "quadrupole_coupling_size_MHz": 7.36, "highest_NQR_line_MHz": 3.76}}}, "structure": {"cell": {"a": 5.232, "b": 5.097, "c": 8.301, "beta": 107.58}, "sites": [["Mg", "2e", 0.0106, 0.25, 0.3895], ["Mg", "2e", 0.6147, 0.25, 0.6044], ["Mg", "2e", 0.8064, 0.25, 0.9981], ["In", "2e", 0.2128, 0.25, 0.796], ["Ga", "2e", 0.4146, 0.25, 0.2098]], "relaxed_in": "r²SCAN", "starting_structure": "a calculated one from the Alexandria database"}, "ground_state": {"method": "r²SCAN", "program": "dft", "energy_above_hull_meV_per_atom": 65, "magnetic_order": "none"}, "notes_on_the_results": {"notes": ["At Ga, a coarser mesh of k-points changes the gradient by 8%.", "By Löwdin's projections, Ga's p orbital along the axis of Vzz holds 1.03 electrons, and the two across it 0.95 each on average. These counts move charge from anions to cations, so they compare only between sites with like neighbours, and to about 0.03 electron. In our tests an imbalance of under 0.2 electron followed the gradient poorly.", "At Mg1, Mg2, Mg3 and In, a coarser mesh of k-points may change the gradient by up to a quarter, or by 0.04 × 10²¹ V/m² where it is small.", "Where the asymmetry is near 1, Vzz's sign and axis say little.", "The remaining notes are on the crystal's structure and ground state.", "The crystal's relaxation began in space group P2_1 with 10 atoms in the primitive cell, and ended within 0.03 Å of the higher symmetry of space group P2_1/m."]}, "run_times": {"this_property": ["r²SCAN single point with electric field gradients, 2 runs (10 atoms): 17 s (864 k-points) and 30 s (1,936 k-points) on 16 vCPUs (AMD EPYC).", "r²SCAN single point (10 atoms, 400 k-points): 16 s on 16 vCPUs (Intel Xeon).", "Together these used 17 vCPU-minutes."]}}